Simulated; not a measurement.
{"title": "First ligand exchange, on hydroxylated monoclinic ZrO₂(-111), with 4.5 bridging OH per nm²: TiCl₄ binds at O–H and loses Cl as HCl", "sort": "first ligand exchange", "process": "Steps of this sort occur in a precursor's half-cycle of atomic layer deposition. These molecules and this surface are one of many combinations that were calculated for comparison, and need not be a working process.", "equation": "O–H* + TiCl₄ → O–TiCl₃* + HCl", "notation": "A star marks what is bound to the surface.", "surface": "hydroxylated monoclinic ZrO₂(-111), with 4.5 bridging OH per nm²", "molecules": ["TiCl₄, titanium tetrachloride", "HCl, hydrogen chloride"], "series": [{"series": "on several surfaces: TiCl₄ binds at X–H and loses Cl as HCl", "what_changes": "the surface", "here": "hydroxylated monoclinic ZrO₂(-111), with 4.5 bridging OH per nm²"}, {"series": "on hydroxylated monoclinic ZrO₂(-111), with 4.5 bridging OH per nm²: MCl₄ binds at O–H and loses Cl as HCl", "what_changes": "the central atom M", "here": "Ti"}, {"series": "on hydroxylated monoclinic ZrO₂(-111), with 4.5 bridging OH per nm²: TiL₄ binds at O–H and loses L as HL", "what_changes": "the ligand L", "here": "Cl"}], "method": {"slab": "The slab was cut from the bulk crystal, with 3 trilayers, of which the lowest is held. Water was split on it, at places that were sought with the learned potential PET-MAD and ranked in r²SCAN+rVV10. Its back has the same ending, which is held too. The cell has r²SCAN+rVV10's own lattice constants. Every OH bridges two Zr, whereas half of those on the like face of HfO₂ are terminal, so the two differ in their sites as well as their cation. For this record DFT relaxed all but the 45 held atoms of the slab's 126 (Zr₃₆H₁₂O₇₈), in a periodic cell of 11.97 by 12.18 Å at 114° (1.33 nm²) that is 27.5 Å high.", "dft": "Plane-wave PAW DFT in our DFT code, with a cutoff of 540 eV (around which the plane waves fade out), the Γ point alone, Gaussian smearing of 0.01 eV and a dipole correction. Each gas is one molecule in a box, at the same cutoff. Structures were converged on r²SCAN+rVV10's own forces, to 0.03 eV/Å unless a doubt says otherwise, by our optimiser, in which a learned potential only chooses the next point. Each energy is then a single point with a search for lower electronic states, magnetic ones included. The values in HSE06-D3(BJ), rev-vdW-DF2, RPBE and ωB97M-V are such single points on r²SCAN+rVV10's structures, and not those methods' own minima or saddles. RPBE has no dispersion term, so can put a state that dispersion binds, as it does a large adsorbed molecule, far too high.", "search": "Paths were searched with the potential PET-MAD (PET-MAD-S 1.6, learned from r²SCAN without spin), with D3(BJ) added. From 22 choices of reacting atoms it relaxed 223 poses with the bonds half made, tried to climb from 34 of them to saddles, and drove the bonds from 20 other starts, and found 14 paths, repeats included. The choices were of these sorts: at an OH bonded to two Zr, with that group's own hydrogen; at an O atom bonded to three Zr, with the proton of a neighbour, an OH bonded to two Zr; at an OH bonded to two Zr, with that group's own hydrogen, from a start that also touches an O atom bonded to three Zr. A second learned potential made 160 further searches for saddles and relaxed 200 poses of the adsorbed gas. The path that is given began as the second potential's proposal. 6 of the lowest paths were then tried in DFT. The record gives one that runs downhill from the gas if there is one, and otherwise the lowest, preferring those without side reactions. Each saddle has a negative curvature in DFT, and was followed down on both sides. A lower path, or another reaction altogether, may exist. Any barrier between the gas and the path's start wasn't searched for in DFT.", "zero_point_terms": "They are harmonic, from the vibrations of 9 atoms at and around the reacting bonds, with all the others held. Each is for r²SCAN+rVV10's own states, and needn't suit a method whose value is between others.", "warnings": "The optimiser's points go through the program's interface for dynamics, which can warn of a trajectory's energy whenever the search jumps to an unrelated structure. A real change of electronic state at a given structure shows against its single point, and is then listed as a doubt."}, "known_errors": ["This sort of step missed our check against measurements. Against 4 measured apparent activation energies, of silanes with silica's OH and of water with Al–CH₃, with zero-point terms added, r²SCAN+rVV10 was off by 0.27 eV on average (31% of their mean size), and too low in 2. On the same structures the error was 0.26 eV (30%) in HSE06-D3(BJ), 0.28 eV (33%) in rev-vdW-DF2, 0.48 eV (56%) in RPBE. Of 5 differences over 0.3 eV between those cases, r²SCAN+rVV10 had the right sign in 3, and was off by 0.45 eV (55%) on average. One reference was measured in supercritical CO₂, and one is our slope through two measured rates. No barrier of a metal precursor, or on a nitride, was checked. As a rough test of energies, one molecule's ligand exchanges in r²SCAN+rVV10 released this share of a whole cycle's measured heat, which includes the film's condensation: 72% for Al₂O₃.", "In 97 random steps of this kind, searched with one potential, a second search with twice the tries found a path more than 0.1 eV lower, or one with no barrier, in 16, where barriers averaged 0.9 eV. Three slower ones hadn't ended, and neither search can find a mechanism that wasn't among its routes.", "On our structures, mostly of non-metals, VASP's single points repeated 133 of r²SCAN+rVV10's barriers to 0.008 eV on average (1% of their mean size), and 159 reaction energies to 0.012 eV (1%). A finer k-mesh moved such values by under 0.01 eV on average (under 1%), and by 0.17 eV at most.", "Energies are electronic ones, extrapolated to no smearing, with no zero-point, thermal or entropy terms and no spin–orbit coupling. They hold for this slab and coverage, and the slab's size wasn't varied for this case."], "reacting_bonds": {"site_and_mechanism": "at an OH bonded to two Zr, with that group's own hydrogen", "bonds_to_form": ["H126–Cl129", "Ti127–O118"], "bonds_to_break": ["O118–H126"], "bonds_free_to_break_or_stay": ["Ti127–Cl129"]}, "outcome": "One saddle was found on the path. The path's largest rise is from the path's start to the products apart.", "values": [{"quantity": "barrier", "definition": "The energy of the saddle less that of the path's start.", "eV": {"r²SCAN+rVV10": 0.84, "HSE06-D3(BJ)": 0.83, "rev-vdW-DF2": 0.71, "RPBE": 0.46, "ωB97M-V": 1.01}, "agreement": "The slab's 4 methods with dispersion span 0.30 eV, or 36% of r²SCAN+rVV10's value.", "zero_point_term_to_add_eV": {"r²SCAN+rVV10": -0.06}}, {"quantity": "saddle's energy from the gas", "definition": "The energy of the saddle less that of the reactants apart. It's negative where the saddle lies below the gas's level.", "eV": {"r²SCAN+rVV10": -2.03, "HSE06-D3(BJ)": -2.49, "rev-vdW-DF2": -1.66, "RPBE": -0.29, "ωB97M-V": -2.02}, "agreement": "The slab's 4 methods with dispersion agree on the sign, and span 0.83 eV, or 41% of r²SCAN+rVV10's value. RPBE, without dispersion, has the same sign as r²SCAN+rVV10.", "zero_point_term_to_add_eV": {"r²SCAN+rVV10": -0.04}}, {"quantity": "reverse barrier", "definition": "The energy of the saddle less that of the path's end.", "eV": {"r²SCAN+rVV10": 0.36, "HSE06-D3(BJ)": 0.42, "rev-vdW-DF2": 0.37, "RPBE": 0.45, "ωB97M-V": 0.54}, "agreement": "The slab's 4 methods with dispersion span 0.18 eV, or 50% of r²SCAN+rVV10's value.", "zero_point_term_to_add_eV": {"r²SCAN+rVV10": 0.03}}, {"quantity": "largest rise", "definition": "Each method's own largest rise from one state to a later one, between the reactants and the products, among the states that it calculated. In r²SCAN+rVV10 it's from the path's start to the products apart.", "eV": {"r²SCAN+rVV10": 0.93, "HSE06-D3(BJ)": 0.9, "rev-vdW-DF2": 0.75, "RPBE": 0.46, "ωB97M-V": 1.01}, "agreement": "The slab's 4 methods with dispersion span 0.26 eV, or 28% of r²SCAN+rVV10's value.", "zero_point_term_to_add_eV": {"r²SCAN+rVV10": -0.14}}, {"quantity": "adsorption energy", "definition": "The energy of the path's start less that of the reactants apart. It's negative where the gas binds. The value includes a change of the surface's own, in which Zr98–O118 parted. Only places near the reacting sites were searched.", "eV": {"r²SCAN+rVV10": -2.87, "HSE06-D3(BJ)": -3.32, "rev-vdW-DF2": -2.38, "RPBE": -0.74, "ωB97M-V": -3.03}, "agreement": "The slab's 4 methods with dispersion agree on the sign, and span 0.94 eV, or 33% of r²SCAN+rVV10's value. RPBE, without dispersion, has the same sign as r²SCAN+rVV10.", "zero_point_term_to_add_eV": {"r²SCAN+rVV10": 0.02}}, {"quantity": "reaction energy", "definition": "The energy of the products apart less that of the reactants apart. It's negative where the step releases energy. The surface after was relaxed from this path's end, and may not be in its lowest form.", "eV": {"r²SCAN+rVV10": -1.94, "HSE06-D3(BJ)": -2.42, "rev-vdW-DF2": -1.63, "RPBE": -0.67, "ωB97M-V": -2.17}, "agreement": "The slab's 4 methods with dispersion agree on the sign, and span 0.79 eV, or 41% of r²SCAN+rVV10's value. RPBE, without dispersion, has the same sign as r²SCAN+rVV10.", "zero_point_term_to_add_eV": {"r²SCAN+rVV10": -0.11}}, {"quantity": "reaction energy before anything leaves", "definition": "The energy of the path's end less that of the reactants apart.", "eV": {"r²SCAN+rVV10": -2.39, "HSE06-D3(BJ)": -2.91, "rev-vdW-DF2": -2.04, "RPBE": -0.74, "ωB97M-V": -2.56}, "agreement": "The slab's 4 methods with dispersion agree on the sign, and span 0.87 eV, or 36% of r²SCAN+rVV10's value. RPBE, without dispersion, has the same sign as r²SCAN+rVV10.", "zero_point_term_to_add_eV": {"r²SCAN+rVV10": -0.07}}, {"quantity": "desorption energy of what leaves", "definition": "The energy of the products apart less that of the path's end. It includes the surface's relaxation afterwards, and no barrier to it was searched for.", "eV": {"r²SCAN+rVV10": 0.45, "HSE06-D3(BJ)": 0.48, "rev-vdW-DF2": 0.41, "RPBE": 0.07, "ωB97M-V": 0.39}, "agreement": "The slab's 4 methods with dispersion agree on the sign, and span 0.09 eV, or 20% of r²SCAN+rVV10's value. RPBE, without dispersion, has the same sign as r²SCAN+rVV10.", "zero_point_term_to_add_eV": {"r²SCAN+rVV10": -0.05}}], "rate_constants": {"about": "log₁₀ of rates in s⁻¹ over one saddle at one site, by harmonic transition-state theory. Each takes its method's energies, and r²SCAN+rVV10's quantum vibrations of the atoms that the zero-point terms cover, with those under 50 cm⁻¹ raised to that. The spread is that of the methods with dispersion. It isn't the whole error, since tunnelling, other paths, anharmonic motion and the other atoms' entropy are left out. None is given where a barrier is too low for the theory, or from a molecule that the method binds by under 3kT. They haven't been checked against measurements, and aren't rates of growth or etching.", "tables": [{"of": "From the path's start over the saddle. The molecule can desorb instead, so this doesn't rank gases by how readily they react.", "rates": [{"celsius": 100, "log10_per_second": {"r²SCAN+rVV10": 1.9, "HSE06-D3(BJ)": 2.1, "rev-vdW-DF2": 3.7, "RPBE": 7.2, "ωB97M-V": -0.4}, "spread_in_decades": 4.1}, {"celsius": 200, "log10_per_second": {"r²SCAN+rVV10": 4.1, "HSE06-D3(BJ)": 4.3, "rev-vdW-DF2": 5.5, "RPBE": 8.3, "ωB97M-V": 2.3}, "spread_in_decades": 3.2}, {"celsius": 300, "log10_per_second": {"r²SCAN+rVV10": 5.6, "HSE06-D3(BJ)": 5.7, "rev-vdW-DF2": 6.7, "RPBE": 9.0, "ωB97M-V": 4.1}, "spread_in_decades": 2.6}, {"celsius": 400, "log10_per_second": {"r²SCAN+rVV10": 6.6, "HSE06-D3(BJ)": 6.7, "rev-vdW-DF2": 7.5, "RPBE": 9.5, "ωB97M-V": 5.3}, "spread_in_decades": 2.2}]}, {"of": "Backwards from the path's end over the saddle. The molecule can desorb instead, so this doesn't rank gases by how readily they react.", "rates": [{"celsius": 100, "log10_per_second": {"r²SCAN+rVV10": 6.3, "HSE06-D3(BJ)": 5.6, "rev-vdW-DF2": 6.2, "RPBE": null, "ωB97M-V": 3.9}, "spread_in_decades": 2.4}, {"celsius": 200, "log10_per_second": {"r²SCAN+rVV10": 7.4, "HSE06-D3(BJ)": 6.8, "rev-vdW-DF2": 7.3, "RPBE": null, "ωB97M-V": 5.5}, "spread_in_decades": 1.9}, {"celsius": 300, "log10_per_second": {"r²SCAN+rVV10": 8.1, "HSE06-D3(BJ)": 7.6, "rev-vdW-DF2": 8.0, "RPBE": null, "ωB97M-V": 6.5}, "spread_in_decades": 1.6}, {"celsius": 400, "log10_per_second": {"r²SCAN+rVV10": 8.6, "HSE06-D3(BJ)": 8.2, "rev-vdW-DF2": 8.5, "RPBE": null, "ωB97M-V": 7.2}, "spread_in_decades": 1.4}]}]}, "notes": ["A separate search over sites and conformers found no product of this equation alone that lies more than 0.05 eV below this path's."], "states": {"about": "All of these are r²SCAN+rVV10's, unless a key names another method. An atom's number is its place in the cell, and a bonded neighbour is any atom within about 1.3 times the sum of the covalent radii, which at a saddle can be a mere contact. Energies count from the surface before the step, with any arriving gas far away. An imaginary wavenumber is from DFT's curvature along a direction that the optimiser's model gave, so its size is a lower limit. Stiff vibrations are the harmonic ones above 1300 cm⁻¹, of the atoms around the reacting bonds alone. A slab's gap and edges are those of the whole thin slab at its k-points, surface states and underside included, so they aren't the material's own. Where a molecule has no bound empty level, its LUMO is a state of its box. The dipole is the whole cell's, and is positive where its positive end is on top.", "in_order": [{"state": "the surface before the step", "is": "a minimum", "lengths_Å": {"O118–H126": 0.96}, "stiff_vibrations_per_cm": [3776], "bonded_neighbours_Å": {"O118": "H126 0.96, Zr98 2.19, Zr105 2.36", "H126": "O118 0.96"}, "bader_charges_e": {"O118": -1.26, "H126": 0.56}, "gap_eV": {"r²SCAN+rVV10": 4.43, "HSE06-D3(BJ)": 5.56}, "band_edges_from_the_vacuum_eV": {"r²SCAN+rVV10": {"highest_filled": -6.52, "lowest_empty": -2.09}, "HSE06-D3(BJ)": {"highest_filled": -7.22, "lowest_empty": -1.67}}, "dipole_e_Å": 0.0}, {"state": "the arriving gas", "is": "a molecule of TiCl₄", "lengths_Å": {"Ti127–Cl129": 2.17}, "bonded_neighbours_Å": {"Ti127": "Cl131 2.17, Cl128 2.17, Cl129 2.17, Cl130 2.17", "Cl129": "Ti127 2.17"}, "bader_charges_e": {"Ti127": 2.03, "Cl129": -0.51}, "homo_lumo_gap_eV": {"r²SCAN+rVV10": 4.07, "HSE06-D3(BJ)": 5.11}}, {"state": "the path's start", "is": "a minimum", "energy_eV": -2.87, "lengths_Å": {"H126–Cl129": 4.17, "Ti127–O118": 1.98, "O118–H126": 0.96, "Ti127–Cl129": 2.35}, "stiff_vibrations_per_cm": [3817], "bonded_neighbours_Å": {"O118": "H126 0.96, Ti127 1.98, Zr105 2.17", "H126": "O118 0.96", "Ti127": "O108 1.94, O118 1.98, Cl128 2.26, Cl131 2.30, Cl129 2.35, Cl130 2.50", "Cl129": "Ti127 2.35, Zr102 2.88"}, "bader_charges_e": {"O118": -1.23, "H126": 0.61, "Ti127": 2.19, "Cl129": -0.63, "sum over the atoms from the gas": -0.31}, "gap_eV": {"r²SCAN+rVV10": 2.93, "HSE06-D3(BJ)": 4.11}, "dipole_e_Å": -0.74, "other_bonds_since_the_reactants": "Zr98–Cl130, Zr102–Cl129 and O108–Ti127 formed, and Zr98–O118 parted"}, {"state": "the saddle", "is": "a saddle", "energy_eV": -2.03, "lengths_Å": {"H126–Cl129": 1.8, "Ti127–O118": 1.83, "O118–H126": 1.06, "Ti127–Cl129": 3.25}, "angles_deg": {"O118–H126–Cl129": 152, "Ti127–Cl129–H126": 43, "H126–O118–Ti127": 102, "Cl129–Ti127–O118": 59}, "imaginary_wavenumber_per_cm": 97, "stiff_vibrations_per_cm": [2197], "bonded_neighbours_Å": {"O118": "H126 1.06, Ti127 1.83, Zr105 2.24", "H126": "O118 1.06", "Ti127": "O118 1.83, O108 1.97, Cl128 2.22, Cl131 2.32, Cl130 2.38", "Cl129": "none"}, "bader_charges_e": {"O118": -1.19, "H126": 0.6, "Ti127": 2.17, "Cl129": -0.68}, "gap_eV": {"r²SCAN+rVV10": 2.4, "HSE06-D3(BJ)": 3.4}, "dipole_e_Å": -1.09, "other_bonds_since_the_reactants": "Zr98–Cl130, Zr102–Cl131 and O108–Ti127 formed, and Zr98–O118 parted"}, {"state": "the path's end", "is": "a minimum", "energy_eV": -2.39, "lengths_Å": {"H126–Cl129": 1.32, "Ti127–O118": 1.72, "O118–H126": 1.74, "Ti127–Cl129": 4.26}, "stiff_vibrations_per_cm": [2425], "bonded_neighbours_Å": {"O118": "Ti127 1.72, Zr105 2.15", "H126": "Cl129 1.32", "Ti127": "O118 1.72, O108 1.99, Cl128 2.24, Cl130 2.36, Cl131 2.37", "Cl129": "H126 1.32"}, "bader_charges_e": {"O118": -1.08, "H126": 0.39, "Ti127": 2.15, "Cl129": -0.41}, "gap_eV": {"r²SCAN+rVV10": 3.32, "HSE06-D3(BJ)": 4.56}, "dipole_e_Å": -0.88, "other_bonds_since_the_reactants": "Zr98–Cl130, Zr102–Cl131 and O108–Ti127 formed, and Zr98–O118 parted"}, {"state": "the surface after the step", "is": "a minimum", "lengths_Å": {"Ti127–O118": 1.7}, "bonded_neighbours_Å": {"O118": "Ti127 1.70, Zr105 2.12", "Ti127": "O118 1.70, O108 2.00, Cl128 2.25, Cl130 2.36, Cl131 2.38"}, "bader_charges_e": {"O118": -1.05, "Ti127": 2.14}, "gap_eV": {"r²SCAN+rVV10": 3.43, "HSE06-D3(BJ)": 4.67}, "band_edges_from_the_vacuum_eV": {"r²SCAN+rVV10": {"highest_filled": -7.6, "lowest_empty": -4.17}, "HSE06-D3(BJ)": {"highest_filled": -8.3, "lowest_empty": -3.63}}, "dipole_e_Å": -0.79, "other_bonds_since_the_reactants": "Zr98–Cl130, Zr102–Cl131 and O108–Ti127 formed, and Zr98–O118 parted"}, {"state": "the leaving gas", "is": "a molecule of HCl", "lengths_Å": {"H126–Cl129": 1.28}, "stiff_vibrations_per_cm": [2972], "bonded_neighbours_Å": {"H126": "Cl129 1.28", "Cl129": "H126 1.28"}, "bader_charges_e": {"H126": 0.29, "Cl129": -0.29}, "homo_lumo_gap_eV": {"r²SCAN+rVV10": 7.77, "HSE06-D3(BJ)": 8.29}}]}, "structures": {"about": "Positions in Å of the reacting groups and the atoms that hold them, with the vacuum along +z. The slab is periodic in its plane, so two bonded atoms may be printed a cell apart. The minima and saddles are r²SCAN+rVV10's.", "the path's start": "Zr98 -3.67 9.49 14.28; Zr102 -1.05 6.96 14.48; Zr105 -0.50 11.13 14.79; O108 -1.73 8.99 15.31; O118 -0.86 10.80 16.90; H126 -1.00 11.49 17.55; Ti127 -1.83 9.10 17.24; Cl128 -1.55 9.65 19.42; Cl129 -0.19 7.42 17.19; Cl130 -3.79 10.57 16.77; Cl131 -3.44 7.53 17.72", "the saddle": "Zr98 -3.66 9.44 14.28; Zr102 -1.06 6.94 14.46; Zr105 -0.51 11.09 14.78; O108 -1.65 9.03 15.26; O118 -0.99 10.90 16.96; H126 -0.17 10.97 17.62; Ti127 -1.54 9.17 17.22; Cl128 -1.96 9.06 19.39; Cl129 1.25 10.25 18.48; Cl130 -3.91 9.21 16.95; Cl131 -0.43 7.14 17.15", "the path's end": "Zr98 -3.67 9.44 14.27; Zr102 -1.06 6.95 14.47; Zr105 -0.53 11.09 14.80; O108 -1.67 9.01 15.20; O118 -0.97 10.86 16.89; H126 0.31 11.61 17.80; Ti127 -1.60 9.28 17.17; Cl128 -1.68 9.21 19.41; Cl129 1.51 12.01 18.18; Cl130 -3.95 9.35 16.98; Cl131 -0.38 7.25 17.13"}, "run_times": ["search for the step's paths with the learned potential PET-MAD and D3(BJ) (131 atoms): 5,841 s on 16 vCPUs (AMD EPYC).", "first guesses at the step's saddles with the learned potential PET-MAD and D3(BJ) (131 atoms): 507 s on 16 vCPUs (AMD EPYC).", "searches for saddles and their ends with a learned potential, and not DFT, 3 runs (131 atoms): 36 to 409 s each on one shared H100.", "turning groups about their bonds, with no energies: 3 s on 4 vCPUs (AMD EPYC).", "relaxations with a learned potential, and not DFT, 2 runs (129 to 131 atoms): 38 to 52 s each on one shared H100.", "checks of the proposed structures with the learned potential PET-MAD and D3(BJ), 2 runs (131 atoms): 43 to 299 s each on 8 vCPUs (AMD EPYC).", "r²SCAN+rVV10 relaxation in our DFT code, with the learned potential PET-MAD choosing the steps, 9 runs (126 to 131 atoms): 38 to 161 s each on 16 vCPUs (AMD EPYC, Intel Xeon).", "r²SCAN+rVV10 single point in our DFT code, with a search for lower electronic states, 12 runs (126 to 131 atoms): 76 to 385 s each on 16 vCPUs (AMD EPYC, Intel Xeon).", "r²SCAN+rVV10 relaxation of a molecule in our DFT code, with the learned potential PET-MAD choosing the steps, 2 runs (2 to 5 atoms): 19 to 37 s each on 8 vCPUs (AMD EPYC, Intel Xeon).", "r²SCAN+rVV10 single point of a molecule in our DFT code, with a search for lower electronic states, 2 runs (2 to 5 atoms): 27 to 38 s each on 8 vCPUs (AMD EPYC, Intel Xeon).", "r²SCAN+rVV10 search for saddles and their ends in our DFT code, with the learned potential PET-MAD choosing the steps (131 atoms): 1,683 s on 16 vCPUs (AMD EPYC).", "search for the lowest product with the learned potential PET-MAD and D3(BJ) (131 atoms): 558 s on 16 vCPUs (AMD EPYC).", "rev-vdW-DF2 single point of a molecule in our DFT code, with a search for lower electronic states, 2 runs (2 to 5 atoms): 17 to 21 s each on 8 vCPUs (AMD EPYC, Intel Xeon).", "RPBE single point of a molecule in our DFT code, with a search for lower electronic states, 2 runs (2 to 5 atoms): 7 to 16 s each on 8 vCPUs (AMD EPYC, Intel Xeon).", "HSE06-D3(BJ) single point of a molecule in our DFT code, with a search for lower electronic states, 2 runs (2 to 5 atoms): 21 to 30 s each on 8 vCPUs (AMD EPYC, Intel Xeon).", "ωB97M-V single point of a molecule in our DFT code, with a search for lower electronic states, 2 runs (2 to 5 atoms): 68 to 73 s each on 8 vCPUs (AMD EPYC, Intel Xeon).", "rev-vdW-DF2 single point in our DFT code, with a search for lower electronic states (126 atoms): 55 s on 16 vCPUs (AMD EPYC).", "RPBE single point in our DFT code, with a search for lower electronic states (126 atoms): 30 s on 16 vCPUs (AMD EPYC).", "HSE06-D3(BJ) single point in our DFT code, with a search for lower electronic states (126 atoms): 22 s on one H200.", "ωB97M-V single point in our DFT code, with a search for lower electronic states (126 atoms): 45 s on one H200.", "rev-vdW-DF2 single points on 4 structures in our DFT code, with a search for lower electronic states (131 atoms): 195 s on 16 vCPUs (AMD EPYC).", "RPBE single points on 4 structures in our DFT code, with a search for lower electronic states (131 atoms): 139 s on 16 vCPUs (AMD EPYC).", "HSE06-D3(BJ) single points on 4 structures in our DFT code, with a search for lower electronic states (131 atoms): 80 s on one H100.", "ωB97M-V single points on 4 structures in our DFT code, with a search for lower electronic states (131 atoms): 188 s on one H100.", "r²SCAN+rVV10 force constants by finite differences in our DFT code, 5 runs (126 to 131 atoms): 178 to 1,778 s each on 16 vCPUs (AMD EPYC, Intel Xeon).", "r²SCAN+rVV10 force constants by finite differences in our DFT code, 2 runs (2 to 5 atoms): 57 to 121 s each on 8 vCPUs (AMD EPYC, Intel Xeon)."]}